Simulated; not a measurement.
{"formula": "Y3Ag3HfTe8", "space_group": "R-3m", "property": "refractive index and optical absorption", "method": {"name": "r²SCAN+rVV10 by independent particles, moved to HSE06's gap, without excitons, local fields, phonons or spin–orbit coupling", "program": "dft", "known_error": "In our tests on 54 crystals with direct gaps over 1.2 eV, it missed the refractive index measured below the gap by 3% on average, while Abbe numbers were about a quarter too high, and absorption near the edge was often only half the measured."}, "notes": ["If p, d or f levels of Te form a band edge, spin–orbit coupling mixes them, which can brighten a weak or forbidden transition, though not one that parity forbids, and can shrink the spread between polarisations.", "The onsets share the error of HSE06's gap. In our tests on nine compounds of Cu with an early transition metal, HSE06 was usually too wide, by 0.3 eV on average, and in two such oxides of Ag it was within 0.25.", "Coordinates of k are in the reciprocal axes of the conventional cell.", "The remaining notes are on the crystal's structure and ground state.", "r²SCAN+rVV10 puts Cu's and Ag's filled d levels too high, so such a compound's gap is typically 0.6 to 1.1 eV too narrow, and can close.", "With spin–orbit coupling a gap in r²SCAN+rVV10 is usually too narrow, so it needn't be nearer the real one than the gap without."], "caution": "Some of these results are doubtful; see the notes after them.", "values": {"refractive_index_at_long_wavelengths": 3.12, "electronic_permittivity": 9.72, "refractive_index_at_589_nm": 4.22, "refractive_index_at_589_nm_by_polarisation": {"across c": 4.35, "along c": 3.94}, "birefringence_at_long_wavelengths": 0.139, "birefringence_at_589_nm": 0.409, "abbe_number": null, "onset_of_direct_absorption_at_1_per_μm_eV": 1.57, "onset_above_band_gap_eV": 0.45, "onset_of_direct_absorption_at_10_per_μm_eV": 2.15, "direct_absorption_at_589_nm_per_μm": 6.6, "efficiency_of_an_ideal_solar_cell_0.5_μm_thick_by_direct_absorption_percent": 19.9}, "structure": {"cell": {"a": 8.614, "c": 21.08}, "sites": [["Ag", "9d", 0.5, 0, 0.5], ["Y", "9e", 0.5, 0, 0], ["Hf", "3a", 0, 0, 0], ["Te", "6c", 0, 0, 0.2477], ["Te", "18h", 0.1591, 0.8409, 0.0815]], "relaxed_in": "r²SCAN+rVV10", "starting_structure": "a calculated one from the Alexandria database"}, "ground_state": {"method": "r²SCAN+rVV10", "program": "dft", "energy_above_hull_meV_per_atom": 71, "magnetic_order": "none"}, "notes_on_the_results": {"notes": ["Every transition is moved up by 0.39 eV, which makes the least direct gap 1.24 eV, as in HSE06. The band gap in HSE06 is 1.12 eV, and without phonons nothing is absorbed between the two.", "The transition across r²SCAN+rVV10's least direct gap, at the zone-boundary point k = (0, 0, 1.5), is weak: its Kane energy 2|p|²/m is 0.04 eV, as a mean over polarisations (0.07 across c and 0.00 along c). That is summed over the 2 transitions within about 0.03 eV of the lowest. The first transition at that point whose mean Kane energy is 1 eV or more lies 0.81 eV higher.", "Direct absorption that is under 1 per μm, but can still matter in a thick piece, begins at the least direct gap of 1.24 eV.", "Some polarisation reaches 1 per μm at 1.56 eV, and at 1.73 eV all of them do, a spread of 0.17 eV. By axis, it is first reached at 1.56 eV across c and 1.73 eV along c.", "Up to 8 eV, the mean ε₂, smoothed by 0.1 eV, has peaks of 11 at 2.5 eV and 13 at 4.7 eV.", "Light of 589 nm lies above the direct gap, so the index there is the real part of a complex one, which we haven't tested and which can change fast with the wavelength. The mean index doesn't rise from 656 nm to 486, where it is 3.73 and 3.63, so it has no Abbe number.", "Sunlight (AM1.5G) offers 43.9 mA/cm² above the band gap of 1.12 eV, of which a film 500 nm thick on a mirror, with no reflection at its front, absorbs 26.7 by direct transitions. With only the radiative loss of a perfect absorber with that gap, a film's efficiency would be 19.9%.", "Spin–orbit coupling, which is left out, narrows the least direct gap by 0.29 eV, and may move the onsets by as much. The absorption at 589 nm could then be much stronger. A solar cell's efficiency could be far from this one."]}, "run_times": {"this_property": ["HSE06 single point with band energies (15 atoms, 50 k-points, bands at 5 k-points): 53 s on 16 vCPUs (AMD EPYC).", "HSE06 single point (15 atoms, 50 k-points): 34 s on 16 vCPUs (AMD EPYC).", "r²SCAN+rVV10 single point with independent-particle optics (15 atoms, 4×4×4 k-mesh, 222 bands, k·p interpolation between the k-points): 2.9 min on 4 vCPUs (Intel Xeon).", "r²SCAN+rVV10 single point with independent-particle optics (15 atoms, 4×4×4 k-mesh, 1 k-point for the optics, 44 empty bands): 79 s on 4 vCPUs (Intel Xeon).", "Together these used 40 vCPU-minutes."]}}